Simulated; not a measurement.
{"series": "The ions of AlMeₙ(NMe3), in the gas", "what_changes": "the number of Me ligands, n", "about": "These values are gathered from the members' own records, and the series may have further members that aren't given here. A pair of members is compared in the methods that have both. The methods disagree on it if two put it in opposite orders, each by more than any stated margin, and it's otherwise too close to tell if one is within that margin. Signs are counted likewise. A percentage is null where the mean size is within the margin. Agreement between methods doesn't show that they're right.", "quantities": [{"quantity": "the vertical ionisation energy, in eV", "methods_and_checks": ["Single points in PySCF, in a triple-zeta basis with diffuse functions (quadruple zeta for CCSD(T)), on ωB97X-D3(BJ) structures, with a shared spin–orbit shift and, unless the value is vertical, zero-point energy. A member may never have been made. The check that follows covers only the members that are marked as within it. On 58 measured vertical ionisation energies of main-group molecules (all closed-shell, and mostly halides, hydrides and organics), ωB97M-V is off by a mean of 0.14 eV (1.3%), which passes the limit of 3% that was set beforehand, as do its trends."], "members": [{"member": "Al(NMe3)", "ωB97M-V": 4.44, "PBE0-D3(BJ)": 4.79, "r²SCAN-D4": 4.87, "B2GP-PLYP-D3(BJ)": 4.59, "CCSD(T)": 4.7}, {"member": "AlMe(NMe3)", "ωB97M-V": 6.35, "PBE0-D3(BJ)": 6.19, "r²SCAN-D4": 6.11, "B2GP-PLYP-D3(BJ)": 6.22, "CCSD(T)": 6.4}, {"member": "AlMe2(NMe3)", "ωB97M-V": 5.45, "PBE0-D3(BJ)": 5.68, "r²SCAN-D4": 5.74, "B2GP-PLYP-D3(BJ)": 5.58, "CCSD(T)": 5.64}, {"member": "AlMe3(NMe3)", "ωB97M-V": 8.85, "PBE0-D3(BJ)": 8.54, "r²SCAN-D4": 8.37, "B2GP-PLYP-D3(BJ)": 8.8, "CCSD(T)": 8.97}], "agreement": {"margin": 0.05, "all methods": {"on_each_member's_sign": {"agree": 4, "disagree": 0}, "on_each_pair's_order": {"agree": 6, "disagree": 0}}, "PBE0-D3(BJ) against ωB97M-V": {"on_each_member's_sign": {"agree": 4, "disagree": 0}, "on_each_pair's_order": {"agree": 6, "disagree": 0}, "mean_difference": 0.0275, "mean_absolute_difference_as_percent_of_the_mean_size": 4.2, "mean_absolute_difference_in_changes_between_members_as_percent_of_their_mean_size": 16.8}, "r²SCAN-D4 against ωB97M-V": {"on_each_member's_sign": {"agree": 4, "disagree": 0}, "on_each_pair's_order": {"agree": 6, "disagree": 0}, "mean_difference": 0.0, "mean_absolute_difference_as_percent_of_the_mean_size": 5.7, "mean_absolute_difference_in_changes_between_members_as_percent_of_their_mean_size": 23.1}, "B2GP-PLYP-D3(BJ) against ωB97M-V": {"on_each_member's_sign": {"agree": 4, "disagree": 0}, "on_each_pair's_order": {"agree": 6, "disagree": 0}, "mean_difference": 0.025, "mean_absolute_difference_as_percent_of_the_mean_size": 1.8, "mean_absolute_difference_in_changes_between_members_as_percent_of_their_mean_size": 7.2}, "CCSD(T) against ωB97M-V": {"on_each_member's_sign": {"agree": 4, "disagree": 0}, "on_each_pair's_order": {"agree": 6, "disagree": 0}, "mean_difference": 0.155, "mean_absolute_difference_as_percent_of_the_mean_size": 2.5, "mean_absolute_difference_in_changes_between_members_as_percent_of_their_mean_size": 5.0}}}, {"quantity": "the adiabatic ionisation energy, in eV", "methods_and_checks": ["Single points in PySCF, in a triple-zeta basis with diffuse functions (quadruple zeta for CCSD(T)), on ωB97X-D3(BJ) structures, with a shared spin–orbit shift and, unless the value is vertical, zero-point energy. A member may never have been made. Each ion has the lowest form that any start reached. Other isomers weren't searched for, and may lie lower. The check that follows covers only the members that are marked as within it. On 34 measured adiabatic ionisation energies of main-group molecules (mostly small hydrides, halides and alkyls, and none of Ga, In, Sn or Zn), ωB97M-V is off by a mean of 0.16 eV (1.6%), which passes the limit of 3% that was set beforehand, as do its trends."], "members": [{"member": "Al(NMe3)", "ωB97M-V": 4.39, "PBE0-D3(BJ)": 4.74, "r²SCAN-D4": 4.8, "B2GP-PLYP-D3(BJ)": 4.54, "CCSD(T)": 4.63}, {"member": "AlMe(NMe3)", "ωB97M-V": 6.02, "PBE0-D3(BJ)": 5.83, "r²SCAN-D4": 5.72, "B2GP-PLYP-D3(BJ)": 5.85, "CCSD(T)": 6.02}, {"member": "AlMe2(NMe3)", "ωB97M-V": 4.48, "PBE0-D3(BJ)": 4.7, "r²SCAN-D4": 4.76, "B2GP-PLYP-D3(BJ)": 4.58, "CCSD(T)": 4.68}, {"member": "AlMe3(NMe3)", "ωB97M-V": 7.83, "PBE0-D3(BJ)": 7.67, "r²SCAN-D4": 7.58, "B2GP-PLYP-D3(BJ)": 7.75, "CCSD(T)": 7.89}], "agreement": {"margin": 0.05, "all methods": {"on_each_member's_sign": {"agree": 4, "disagree": 0}, "on_each_pair's_order": {"agree": 5, "disagree": 0, "too_close_to_tell": 1}}, "PBE0-D3(BJ) against ωB97M-V": {"on_each_member's_sign": {"agree": 4, "disagree": 0}, "on_each_pair's_order": {"agree": 5, "disagree": 0, "too_close_to_tell": 1}, "mean_difference": 0.055, "mean_absolute_difference_as_percent_of_the_mean_size": 4.0, "mean_absolute_difference_in_changes_between_members_as_percent_of_their_mean_size": 16.9}, "r²SCAN-D4 against ωB97M-V": {"on_each_member's_sign": {"agree": 4, "disagree": 0}, "on_each_pair's_order": {"agree": 5, "disagree": 0, "too_close_to_tell": 1}, "mean_difference": 0.035, "mean_absolute_difference_as_percent_of_the_mean_size": 5.5, "mean_absolute_difference_in_changes_between_members_as_percent_of_their_mean_size": 22.4}, "B2GP-PLYP-D3(BJ) against ωB97M-V": {"on_each_member's_sign": {"agree": 4, "disagree": 0}, "on_each_pair's_order": {"agree": 5, "disagree": 0, "too_close_to_tell": 1}, "mean_difference": 0.0, "mean_absolute_difference_as_percent_of_the_mean_size": 2.2, "mean_absolute_difference_in_changes_between_members_as_percent_of_their_mean_size": 9.6}, "CCSD(T) against ωB97M-V": {"on_each_member's_sign": {"agree": 4, "disagree": 0}, "on_each_pair's_order": {"agree": 5, "disagree": 0, "too_close_to_tell": 1}, "mean_difference": 0.125, "mean_absolute_difference_as_percent_of_the_mean_size": 2.2, "mean_absolute_difference_in_changes_between_members_as_percent_of_their_mean_size": 7.3}}}, {"quantity": "the peak of the total cross section for ionisation by electrons, in Å²", "methods_and_checks": ["The binary-encounter-Bethe (BEB) model, on PySCF's Hartree–Fock orbitals with its threshold moved to DFT's ionisation energy, or on G₀W₀'s levels from ωB97X-D3(BJ). Both have core potentials beyond Ne. On 13 measured peak cross sections of main-group molecules (etchants, CO2 and halides of Si, Ga, Ge and Sn), BEB on Hartree–Fock's levels is off by a mean of 1.54 Å² (20.6%), and it misses the limits that were set beforehand (20% in values, 50% in their differences, and 85% of those with the right sign). On those 13, BEB on G₀W₀'s levels is off by 22.7%, and misses the limits too. On 7 more (alcohols, oxides of nitrogen and C2H2), which are too few to judge, the two are off by 12.5% and 20.6%, or 16.1% and 19.5% with a rough value for SiMe4."], "members": [{"member": "Al(NMe3)", "BEB on Hartree–Fock's levels": 15.9, "BEB on G₀W₀'s levels": 16.6}, {"member": "AlMe(NMe3)", "BEB on Hartree–Fock's levels": 17.5, "BEB on G₀W₀'s levels": 19.3}, {"member": "AlMe2(NMe3)", "BEB on Hartree–Fock's levels": 20.2, "BEB on G₀W₀'s levels": 22.2}, {"member": "AlMe3(NMe3)", "BEB on Hartree–Fock's levels": 22.8, "BEB on G₀W₀'s levels": 24.9}], "agreement": {"BEB on G₀W₀'s levels against BEB on Hartree–Fock's levels": {"on_each_member's_sign": {"agree": 4, "disagree": 0}, "on_each_pair's_order": {"agree": 6, "disagree": 0}, "mean_difference": 1.65, "mean_absolute_difference_as_percent_of_the_mean_size": 8.6, "mean_absolute_difference_in_changes_between_members_as_percent_of_their_mean_size": 18.8}}}, {"quantity": "the mean static electronic polarisability, in Å³", "methods_and_checks": ["ωB97M-V without its VV10 term, in PySCF, with all electrons in x2c-TZVPPall and diffuse functions. The polarisability is the electronic part alone, from the dipole in small static fields. The check that follows covers only the members that are marked as within it. On 16 measured polarisabilities (of hydrides, halides, three metallocenes and OsO4), ωB97M-V is off by a mean of 0.31 Å³ (3.6%), which passes the limit of 6% that was set beforehand, as do its trends."], "members": [{"member": "Al(NMe3)", "ωB97M-V": 19.9}, {"member": "AlMe(NMe3)", "ωB97M-V": 17.2}, {"member": "AlMe2(NMe3)", "ωB97M-V": 18.2}, {"member": "AlMe3(NMe3)", "ωB97M-V": 16.8}]}]}